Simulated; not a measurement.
{"material": "amorphous In₀.₆Si₀.₄O₁.₇ on 4H-SiC", "family": "amorphous insulators on GaN and silicon carbide", "design": {"channel": "4H-SiC", "host": "In", "guest": "Si", "share": 0.4, "nitrogen": 0}, "what": "one cell of amorphous In₀.₆Si₀.₄O₁.₇", "formula": "In26O73Si17", "method": "Quenched from the melt with the learned potential PET-MAD, which also gave the vibrations, and relaxed with its cell in r²SCAN (our DFT code). The gap with vibrations is from one snapshot, so its difference from the gap at rest is noisy. A gap is at Γ. It passes over one filled level for every 20 anions, and up to as many empty ones that are spread over fewer than ten atoms. The optical permittivity is from r²SCAN in VASP.", "check_against_measurements": {"summary": "Barriers for holes were compared with 18 photoemission values from three groups, mostly of simple oxides on GaN. A change of insulator within one group's values was 0.63 eV off, against 1.03 eV for predicting no change, but among the metal oxides alone it was hardly better than predicting no change. Barriers for electrons failed the same check (1.6 eV off, no better than no change), and oxynitrides, the interface's own dipole and the other properties are unchecked.", "properties": {"barrier for holes": {"bar": "missed, with an error in a change of 0.63 eV, where 0.5 was allowed and predicting no change gives 1.03", "least_change_taken_as_resolved": "0.65 eV"}}, "failed": {"barrier for electrons": "an error in a change of 1.63 eV, against a bar of 0.50 and 1.60 for predicting no change"}}, "known_limit": "Against 12 measured cases on GaN and SiC, ten of this method's conduction edges were within about 0.8 eV, as often high as low. MgO's was about 3 eV too low, and that of an oxide of Al and Ti 1.5 eV too high. So a change in the barrier for electrons between insulators was no better than predicting none.", "caveats": ["By our own rule, a cell is partly crystallised if its cations' strongest Bragg peak is over half a perfect crystal's. Glassy ones have 0.15 to 0.4 of it, and some lie between.", "The hybrid's gaps of these glasses can miss those of real films by about 2 eV either way. Silica's is 9.9 eV against a measured 8.9 (Afanas'ev and Stesmans, 2000), and MgO's barriers on GaN are 2.3 eV for holes and 0.1 for electrons, against a measured 1.2 and 2.8 (Supardan and colleagues, 2019)."], "quench_ps": 13.8, "partly_crystallised": false, "density_g_cm3": 4.826, "optical_permittivity_zz": 3.221, "gap_ev": {"r2scan": 2.412, "hse06": 3.501, "dielectric_dependent_pbe0": 4.842, "dielectric_dependent_pbe0_with_vibrations": 4.577}, "cations": {"In": {"anions_around": 5.154, "median_bond_angstrom": 2.137}, "Si": {"anions_around": 4.059, "median_bond_angstrom": 1.631}}, "largest_force_left_ev_angstrom": 0.05, "structure_from_learned_potential": {"lattice_angstrom": [[11.64, 0.0, 0.0], [0.0, 11.64, 0.0], [0.0, 0.0, 11.64]], "sites_fractional": [["O", 0.6813, 0.4235, 0.9851], ["Si", 0.9331, 0.3596, 0.1503], ["O", 0.5975, 0.8329, 0.1454], ["In", 0.2566, 0.9372, 0.1697], ["In", 0.0175, 0.3226, 0.6829], ["O", 0.7339, 0.6688, 0.0497], ["O", 0.6501, 0.7676, 0.3956], ["In", 0.2292, 0.3718, 0.1899], ["In", 0.1091, 0.8015, 0.4611], ["O", 0.4963, 0.2259, 0.9897], ["O", 0.8261, 0.6249, 0.5552], ["O", 0.4022, 0.917, 0.713], ["O", 0.1724, 0.3494, 0.3537], ["O", 0.4552, 0.6126, 0.9308], ["Si", 0.561, 0.4268, 0.6494], ["O", 0.8819, 0.7677, 0.7289], ["O", 0.6366, 0.9565, 0.7182], ["In", 0.3069, 0.5882, 0.0327], ["O", 0.1652, 0.7704, 0.2569], ["O", 0.0119, 0.9064, 0.6091], ["O", 0.5308, 0.5487, 0.5499], ["Si", 0.484, 0.6494, 0.8007], ["O", 0.5593, 0.7713, 0.8046], ["In", 0.5162, 0.4321, 0.9218], ["O", 0.8211, 0.2767, 0.1554], ["O", 0.01, 0.5793, 0.6997], ["In", 0.8314, 0.4592, 0.8997], ["In", 0.7975, 0.8497, 0.3592], ["O", 0.7194, 0.8906, 0.9825], ["Si", 0.5211, 0.9074, 0.7819], ["O", 0.7935, 0.5737, 0.7774], ["In", 0.5617, 0.1625, 0.8143], ["Si", 0.8809, 0.6269, 0.6858], ["O", 0.178, 0.2672, 0.5881], ["O", 0.3558, 0.39, 0.8496], ["In", 0.8894, 0.1464, 0.8632], ["O", 0.9996, 0.4003, 0.5191], ["O", 0.4063, 0.9255, 0.2805], ["O", 0.9698, 0.8407, 0.3612], ["O", 0.3074, 0.1685, 0.4328], ["Si", 0.2022, 0.1462, 0.519], ["O", 0.9025, 0.9651, 0.8049], ["Si", 0.9842, 0.8721, 0.7404], ["O", 0.2726, 0.2084, 0.9635], ["In", 0.442, 0.2738, 0.4119], ["O", 0.0751, 0.1198, 0.4644], ["In", 0.7397, 0.5318, 0.1633], ["In", 0.9126, 0.5322, 0.4121], ["O", 0.2872, 0.6039, 0.3848], ["O", 0.1588, 0.3264, 0.8019], ["O", 0.8477, 0.6322, 0.2736], ["O", 0.4219, 0.7837, 0.4419], ["Si", 0.368, 0.913, 0.4169], ["In", 0.6638, 0.6044, 0.4544], ["O", 0.3615, 0.6959, 0.1838], ["O", 0.1891, 0.6569, 0.9106], ["O", 0.9006, 0.4683, 0.0687], ["O", 0.2097, 0.7349, 0.5874], ["O", 0.8301, 0.2492, 0.4406], ["In", 0.1807, 0.6378, 0.7303], ["Si", 0.7166, 0.332, 0.4595], ["O", 0.212, 0.4229, 0.0144], ["O", 0.0123, 0.7505, 0.0312], ["O", 0.0864, 0.8239, 0.8214], ["O", 0.4542, 0.3548, 0.5815], ["O", 0.2312, 0.9262, 0.4184], ["Si", 0.375, 0.1805, 0.0564], ["O", 0.5134, 0.9901, 0.8938], ["O", 0.9582, 0.1001, 0.02], ["In", 0.0124, 0.2686, 0.3803], ["In", 0.3687, 0.6468, 0.5453], ["In", 0.7739, 0.1409, 0.2939], ["O", 0.5712, 0.5846, 0.2623], ["O", 0.0609, 0.6232, 0.4174], ["O", 0.6186, 0.2501, 0.4018], ["O", 0.7437, 0.4545, 0.3925], ["O", 0.3721, 0.6718, 0.7262], ["O", 0.4372, 0.4699, 0.0965], ["In", 0.562, 0.9906, 0.0674], ["Si", 0.0266, 0.1335, 0.1342], ["In", 0.3118, 0.334, 0.6828], ["Si", 0.5062, 0.4629, 0.2186], ["O", 0.1457, 0.0716, 0.1595], ["O", 0.2537, 0.5014, 0.6201], ["O", 0.3904, 0.0441, 0.0819], ["Si", 0.7253, 0.7997, 0.0891], ["O", 0.57, 0.3364, 0.7678], ["O", 0.652, 0.1064, 0.1679], ["O", 0.1949, 0.5554, 0.1832], ["O", 0.9338, 0.1611, 0.6813], ["O", 0.9213, 0.326, 0.8358], ["O", 0.555, 0.5367, 0.7542], ["O", 0.3529, 0.2469, 0.1743], ["In", 0.9829, 0.743, 0.2053], ["In", 0.7523, 0.8645, 0.8162], ["In", 0.9243, 0.0543, 0.5423], ["Si", 0.3755, 0.0299, 0.6339], ["O", 0.2387, 0.0526, 0.6178], ["O", 0.4193, 0.4181, 0.3159], ["O", 0.7143, 0.1609, 0.9079], ["O", 0.9557, 0.4086, 0.2779], ["O", 0.6821, 0.3804, 0.5868], ["O", 0.8213, 0.8465, 0.1792], ["O", 0.4325, 0.9974, 0.5095], ["In", 0.6689, 0.2557, 0.0644], ["In", 0.1638, 0.486, 0.4666], ["O", 0.9543, 0.1323, 0.2584], ["O", 0.0496, 0.281, 0.1233], ["In", 0.5047, 0.7578, 0.2778], ["Si", 0.2495, 0.6572, 0.2617], ["Si", 0.1242, 0.778, 0.9557], ["Si", 0.2405, 0.335, 0.9129], ["O", 0.7946, 0.015, 0.4271], ["O", 0.622, 0.3875, 0.1946], ["O", 0.2207, 0.8523, 0.0176], ["O", 0.4271, 0.1441, 0.696]]}, "structure_after_r2scan": {"lattice_angstrom": [[11.783, -0.0, -0.142], [-0.0, 11.778, -0.237], [-0.142, -0.237, 11.488]], "sites_fractional": [["O", 0.6851, 0.426, 0.9864], ["Si", 0.9336, 0.3642, 0.1534], ["O", 0.5932, 0.8323, 0.1427], ["In", 0.2646, 0.9607, 0.1665], ["In", 0.0202, 0.318, 0.683], ["O", 0.7266, 0.6637, 0.0518], ["O", 0.6461, 0.7675, 0.3963], ["In", 0.2283, 0.3631, 0.1905], ["In", 0.1112, 0.7956, 0.4601], ["O", 0.5028, 0.2268, 0.9876], ["O", 0.8205, 0.6237, 0.5605], ["O", 0.4059, 0.9205, 0.7089], ["O", 0.173, 0.344, 0.355], ["O", 0.4479, 0.6146, 0.938], ["Si", 0.5585, 0.4338, 0.6484], ["O", 0.884, 0.77, 0.7308], ["O", 0.6399, 0.9272, 0.7012], ["In", 0.3012, 0.5788, 0.0347], ["O", 0.1485, 0.7465, 0.27], ["O", 0.0193, 0.9028, 0.6162], ["O", 0.5277, 0.555, 0.5526], ["Si", 0.4774, 0.6535, 0.8096], ["O", 0.5487, 0.7737, 0.818], ["In", 0.5194, 0.4395, 0.9223], ["O", 0.8241, 0.2812, 0.1551], ["O", 0.0093, 0.5843, 0.7042], ["In", 0.8324, 0.4615, 0.9003], ["In", 0.793, 0.8469, 0.3675], ["O", 0.7208, 0.884, 0.9857], ["Si", 0.5263, 0.9041, 0.7748], ["O", 0.7974, 0.5798, 0.7847], ["In", 0.5661, 0.1726, 0.81], ["Si", 0.8811, 0.6292, 0.6914], ["O", 0.1822, 0.2682, 0.5813], ["O", 0.3587, 0.3855, 0.8507], ["In", 0.893, 0.1508, 0.8561], ["O", 0.9982, 0.3969, 0.5239], ["O", 0.4045, 0.9221, 0.2756], ["O", 0.9647, 0.8411, 0.3719], ["O", 0.3099, 0.1643, 0.4247], ["Si", 0.2078, 0.1464, 0.5126], ["O", 0.9029, 0.9677, 0.8068], ["Si", 0.985, 0.8726, 0.746], ["O", 0.2828, 0.2034, 0.9567], ["In", 0.4369, 0.2757, 0.4036], ["O", 0.0799, 0.1174, 0.459], ["In", 0.7361, 0.5293, 0.1639], ["In", 0.9066, 0.5311, 0.4191], ["O", 0.2799, 0.5956, 0.3919], ["O", 0.1618, 0.3185, 0.7992], ["O", 0.8451, 0.6298, 0.2781], ["O", 0.4151, 0.7794, 0.4345], ["Si", 0.3642, 0.9076, 0.4114], ["In", 0.6578, 0.6072, 0.4567], ["O", 0.3505, 0.6869, 0.1904], ["O", 0.1858, 0.658, 0.9172], ["O", 0.9013, 0.4707, 0.0734], ["O", 0.2136, 0.7427, 0.5918], ["O", 0.8235, 0.2573, 0.4333], ["In", 0.1774, 0.6465, 0.7306], ["Si", 0.7101, 0.3372, 0.4542], ["O", 0.2145, 0.4131, 0.0139], ["O", 0.009, 0.7508, 0.0362], ["O", 0.0846, 0.8242, 0.8303], ["O", 0.4509, 0.3622, 0.5782], ["O", 0.2293, 0.9217, 0.4092], ["Si", 0.3856, 0.1812, 0.0516], ["O", 0.5338, 0.9983, 0.8828], ["O", 0.9628, 0.1034, 0.0129], ["In", 0.0122, 0.2682, 0.3838], ["In", 0.3666, 0.6511, 0.5479], ["In", 0.7795, 0.1391, 0.2915], ["O", 0.5683, 0.5834, 0.2613], ["O", 0.0526, 0.6197, 0.4399], ["O", 0.6109, 0.2549, 0.3983], ["O", 0.7378, 0.4581, 0.3907], ["O", 0.3668, 0.6734, 0.7318], ["O", 0.4374, 0.4664, 0.092], ["In", 0.5697, 0.9883, 0.0611], ["Si", 0.0287, 0.1409, 0.1309], ["In", 0.3106, 0.3461, 0.6775], ["Si", 0.5051, 0.4605, 0.217], ["O", 0.1516, 0.0893, 0.1573], ["O", 0.2486, 0.5062, 0.6248], ["O", 0.4002, 0.046, 0.0745], ["Si", 0.7199, 0.7946, 0.0909], ["O", 0.5718, 0.3443, 0.7655], ["O", 0.6597, 0.1081, 0.1605], ["O", 0.193, 0.5412, 0.1851], ["O", 0.9431, 0.1565, 0.6767], ["O", 0.9205, 0.3284, 0.8325], ["O", 0.5495, 0.5422, 0.7596], ["O", 0.3599, 0.2454, 0.1738], ["In", 0.9742, 0.738, 0.2101], ["In", 0.756, 0.8672, 0.8171], ["In", 0.9407, 0.0417, 0.5367], ["Si", 0.3808, 0.0309, 0.6299], ["O", 0.2461, 0.0577, 0.6129], ["O", 0.419, 0.4208, 0.3136], ["O", 0.7207, 0.1678, 0.8995], ["O", 0.9584, 0.4103, 0.2854], ["O", 0.6774, 0.3896, 0.5841], ["O", 0.8153, 0.8407, 0.1857], ["O", 0.4324, 0.9927, 0.5041], ["In", 0.6737, 0.2579, 0.0617], ["In", 0.1575, 0.4837, 0.4688], ["O", 0.9569, 0.1352, 0.2538], ["O", 0.0481, 0.2859, 0.124], ["In", 0.5013, 0.7542, 0.2712], ["Si", 0.2422, 0.6457, 0.2674], ["Si", 0.1205, 0.7772, 0.9649], ["Si", 0.2469, 0.327, 0.9094], ["O", 0.8017, 0.0175, 0.4236], ["O", 0.6194, 0.3863, 0.1926], ["O", 0.2146, 0.8548, 0.0307], ["O", 0.4377, 0.1444, 0.6892]]}, "run_times": ["r²SCAN and HSE06 on the channel's crystal in our DFT code (8 atoms): 8 s on 16 vCPUs (Intel Xeon).", "melt, quench and vibrations of the glass with PET-MAD, 6 runs (116 atoms): 1,939 to 2,180 s each on 4 vCPUs (AMD EPYC).", "r²SCAN relaxation of the glass in our DFT code, 6 runs (116 atoms): 152 to 757 s each on 16 vCPUs (AMD EPYC, Intel Xeon).", "levels of the glass in our DFT code, once with HSE06 and twice with dielectric-dependent PBE0, 6 runs (116 atoms): 244 to 493 s each on 16 vCPUs (AMD EPYC, Intel Xeon).", "melt and quench of the insulator on the channel with PET-MAD, 10 runs (288 atoms): 584 to 1,911 s each on 16 vCPUs (AMD EPYC, Intel Xeon).", "r²SCAN relaxation of the stack in our DFT code, 10 runs (384 atoms): 197 to 562 s each on 16 vCPUs (AMD EPYC, Intel Xeon)."]}